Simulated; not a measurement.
{"formula": "Ni", "space_group": "R-3m", "property": "plasma frequency and Fermi velocity", "method": {"name": "r²SCAN", "program": "The DFT code and BoltzTraP2 26.3.1", "known_error": "In our tests on 28 metals, its plasma frequencies missed the measured ones by 13% in the median and were mostly too high, most of all in the magnets Fe and FeSn, at 1.7 and 2.6 times the measured."}, "notes": ["BoltzTraP2 interpolated the bands from 728 irreducible k-points. The sums over the Fermi surface are at 300 K, without spin–orbit coupling. The plasma frequency is Drude's, unscreened. All electrons are taken to have one mean free path λ, which isn't calculated. Correlations that make electrons heavier are left out.", "These are the figures of the magnetic order that is given, and can change much with that order.", "The remaining notes are on the crystal's structure and ground state.", "r²SCAN can give a metal moments that are too large, or that the real one lacks, and can choose the wrong order."], "caution": "The crystal's structure or ground state is in some doubt; see the notes after the results.", "values": {"plasma_frequency_eV": 6.77, "rms_fermi_velocity_1e5_m_per_s": 4.71, "resistivity_times_mean_free_path_1e-16_ohm_m2": 6.22, "lowest_plasma_frequency_eV": 6.0, "highest_plasma_frequency_eV": 7.13, "resistivity_times_mean_free_path_along_best_axis_1e-16_ohm_m2": 5.37, "resistivity_times_mean_free_path_along_worst_axis_1e-16_ohm_m2": 9.09, "spin_polarisation_of_current_percent": 40}, "measured": ["Measured on Ni (Fm-3m): plasma energy 4.9 eV.", "Measured on Ni (Fm-3m): plasma energy 4.88 eV (Drude fit by eye to infrared optical constants).", "Measured on Ni (Fm-3m): product of resistivity and mean free path 18.3 10⁻¹⁶ Ω m² (film, 295 K, by Fuchs' model, Fuchs-Sondheimer fit of resistivity against thickness)."], "structure": {"cell": {"a": 2.458, "c": 18.169}, "sites": [["Ni", "3a", 0, 0, 0], ["Ni", "6c", 0, 0, 0.2226]], "relaxed_in": "r²SCAN", "starting_structure": "a calculated one from the Alexandria database"}, "ground_state": {"method": "r²SCAN", "program": "dft", "energy_above_hull_meV_per_atom": 20, "magnetic_order": "ferromagnetic"}, "notes_on_the_results": {"notes": ["The plasma frequency is 7.13 eV in the ab plane and 6.00 along c, with a root mean square of 6.77.", "The resistivity times λ is 5.37 × 10⁻¹⁶ Ω m² in the ab plane and 9.09 along c, with a harmonic mean of 6.22.", "The mean plasma frequency is 5.66 eV for the majority spin and 3.72 eV for the minority spin, which add in squares. In these sums the two spins have 0.14 and 0.69 states per eV and atom, with root-mean-square velocities of 9.50 and 2.84 × 10⁵ m/s. With one relaxation time, the current's spin polarisation is 40%, in favour of the majority spin.", "The remaining notes are on the crystal's structure and ground state.", "Another structure of this formula, a measured one (COD 9013024) in space group Fm-3m, lies 20 meV per atom below the crystal."]}, "run_times": {"this_property": ["r²SCAN single point with band energies, 3 runs (3 atoms, 8,192 k-points, spin-polarised): from 13 s (bands at 264 k-points) to 17 s (bands at 728 k-points) on 16 vCPUs (AMD EPYC), summing to 44 s.", "BoltzTraP2, band interpolation and Boltzmann transport, 2 runs (3 atoms, 11 bands): 22 s (264 irreducible k-points) and 30 s (728 irreducible k-points) on 4 vCPUs (AMD EPYC).", "Together these used 15 vCPU-minutes."]}}